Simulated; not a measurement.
{"formula": "KNaGeF6", "space_group": "Pnma", "property": "refractive index and optical absorption", "method": {"name": "r²SCAN by independent particles, moved to HSE06's gap, without excitons, local fields, phonons or spin–orbit coupling", "program": "dft", "known_error": "In our tests on 54 crystals with direct gaps over 1.2 eV, it missed the refractive index measured below the gap by 3% on average, while Abbe numbers were about a quarter too high, and absorption near the edge was often only half the measured."}, "notes": ["The onsets rest on HSE06's gap, which is too narrow in such halides, and leave out excitons, which lower a real edge and so take back part of that error. In our tests on five, that gap lay from 1.5 eV under the measured edge of absorption to 0.3 above it.", "The remaining notes are on the crystal's structure and ground state.", "The gap of a halide in r²SCAN is typically 25 to 35% too narrow, by our tests."], "structure": {"cell": {"a": 9.57, "b": 5.539, "c": 9.686}, "sites": [["K", "4c", 0.0226, 0.25, 0.1733], ["Na", "4c", 0.3718, 0.25, 0.9565], ["Ge", "4c", 0.2321, 0.25, 0.5818], ["F", "4c", 0.1028, 0.25, 0.4429], ["F", "4c", 0.3579, 0.25, 0.7197], ["F", "8d", 0.132, 0.0155, 0.6617], ["F", "8d", 0.1718, 0.5192, 0.9908]], "relaxed_in": "r²SCAN", "starting_structure": "a calculated one from the Materials Cloud three-dimensional crystals database, as copied in the data set Massive Atomic Diversity"}, "values": {"refractive_index_at_long_wavelengths": 1.37, "electronic_permittivity": 1.89, "refractive_index_at_589_nm": 1.38, "birefringence_at_long_wavelengths": 0.005, "birefringence_at_589_nm": 0.005, "abbe_number": 110, "onset_of_direct_absorption_at_1_per_μm_eV": 9.2, "onset_above_band_gap_eV": 0.58, "onset_of_direct_absorption_at_10_per_μm_eV": 9.48, "direct_absorption_at_589_nm_per_μm": 0, "efficiency_of_an_ideal_solar_cell_0.5_μm_thick_by_direct_absorption_percent": 0.0}, "ground_state": {"method": "r²SCAN", "program": "dft", "energy_above_hull_meV_per_atom": 13, "magnetic_order": "none"}, "notes_on_the_results": {"notes": ["Every transition is moved up by 1.46 eV, which makes the least direct gap 8.63 eV, as in HSE06. That is also its band gap.", "The transition across r²SCAN's least direct gap, at Γ, is forbidden or nearly so: its Kane energy 2|p|²/m is under 0.01 eV. The first transition at that point whose mean Kane energy is 1 eV or more lies 0.60 eV higher.", "Direct absorption that is under 1 per μm, but can still matter in a thick piece, begins at the least direct gap of 8.63 eV.", "The polarisations' onsets lie close together: their spread, from where one reaches 1 per μm to where all do, is 0.05 eV.", "Up to 16 eV, the mean ε₂, smoothed by 0.1 eV, has peaks of 1.5 at 10.8 eV, 1.9 at 13.5 eV, 1.2 at 14.4 eV and 1.7 at 15.6 eV."]}, "run_times": {"this_property": ["HSE06 single point with band energies (36 atoms, 12 k-points, bands at 5 k-points): 38 s on 16 vCPUs (AMD EPYC).", "r²SCAN single point with independent-particle optics (36 atoms, 45 k-points, 272 bands, k·p interpolation between the k-points): 2.7 min on 4 vCPUs (AMD EPYC).", "r²SCAN single point with independent-particle optics (36 atoms, 45 k-points, 1 k-point for the optics, 81 empty bands): 17 s on 16 vCPUs (AMD EPYC).", "Together these used 25 vCPU-minutes."]}}